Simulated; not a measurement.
{"material": "amorphous SiO₂/largely crystalline HfO₂ with an oxide layer of 75% Ti and 25% Nb", "family": "dipole layers between amorphous silica and largely crystalline hafnia", "design": {"dopant": "Ti", "codopant": "Nb", "share": 25}, "added_cations_1e14_per_cm2": {"Nb": 1.81, "Ti": 5.44}, "method": "Learned potentials made this structure. NEP89 quenched the two films, and PET-MAD relaxed them, and then, with every mass set to 25 u, melted the middle of the stack at 5000 K, held it at 3200 K for 4.5 ps, cooled it to 1400 K in 9 ps and then to 100 K, and relaxed it. r²SCAN at 500 eV (PAW, Γ point, dipole correction) then relaxed it for up to 12 steps, towards 0.12 eV/Å. Atoms tagged 0 stayed where the potentials put them, and those tagged 2 moved as one body. The undoped stacks' and crystalline oxides' values were calculated beforehand in the DFT code, with the same PAW files. A threshold shift is the vacuum step of a blank, which is the same stack with a layer of HfO₂, less this stack's.", "check_against_measurements": "This method missed its check: for six elements, differences between mean shifts were 0.32 V off, where 0.25 was allowed and predicting no change gives 0.44. That supports a large change's direction, and not its size. The other quantities are unchecked. No measured shift was compared for Nb. Measured with Ti alone, in other stacks: about +0.25 V for 1 nm of its oxide (Maeng et al., Applied Physics Letters 96, 082905, 2010).", "limits": "There is no silicon channel, gate metal or fixed charge, and the layer was put at the interface by hand. The potentials have no explicit long-range electrostatics. PET-MAD's energies favour large dipoles more than r²SCAN's do, so it probably exaggerates differences between layers. The slab's free faces can set its gap. The melt's height is fixed by an assumed volume for each oxide, which the added thickness mostly repeats.", "note": "This is one small glass. Its step scatters from glass to glass by 0.6 to 1.2 V, depending on the layer, so only the mean of many is a prediction. A state's shares are as the DFT code divides it among the atoms, and another division would give other shares.", "zero_of_the_shifts": "The blank only adds HfO₂ to HfO₂, which should shift nothing, yet its vacuum step lies 0.26 ± 0.05 V from that of the stack with no layer, for an unknown cause. So the zero of these shifts is unsure by about that much, and those from the blank were mostly more negative than the measured ones. This layer's mean shift is negative from the blank and positive from the stack with no layer, so the calculation doesn't show which way it moves a threshold.", "threshold_shift_of_all_cells_V": {"mean": -0.107, "standard_error": 0.066, "cells": 125, "mean_from_the_stack_with_no_layer": 0.155}, "r2SCAN": {"vacuum_step_hafnia_less_silica_eV": -0.426, "slab_gap_eV": 2.891, "highest_filled_state_shares": {"O": 0.95, "Si": 0.0, "Hf": 0.05, "Ti": 0.0, "Nb": 0.0}, "lowest_empty_state_shares": {"O": 0.19, "Si": 0.0, "Hf": 0.02, "Ti": 0.74, "Nb": 0.05}, "threshold_shift_V": -0.963, "largest_force_left_eV_per_angstrom": 0.103, "dopants": {"Nb": {"effective_coordination_number": 4.82, "oxygen_bond_angstrom": 1.938, "share_of_its_oxygens_on_Si": 0.27, "share_of_its_oxygens_on_Hf": 0.64}, "Ti": {"effective_coordination_number": 3.96, "oxygen_bond_angstrom": 1.836, "share_of_its_oxygens_on_Si": 0.3, "share_of_its_oxygens_on_Hf": 0.4}}, "Si_O_Si_bridges": 42, "oxygens_on_one_Si": 12, "O_O_bonds": 0}, "structure_from_the_learned_potentials": {"cell_angstrom": [10.5, 10.5, 29.0], "elements": "O O O Si O O Si Si O O O O O O Si O O Si Si O O O Si O O Si Si Si Si O O O Si Si O O O O O O O O O Si O Si O O O O O O Si Si Si O Si O Si O Si O O Si O Si Si O O O O O O O Hf O O O Hf O O O Hf O O O O Hf Hf Hf O Hf Hf Hf O Hf Hf O Hf O Hf Hf O O O Hf Hf O O O O O Hf O O O Hf O O O Hf Hf O Hf O Hf Hf O O O O O O O O O Hf O O O O O O O Ti O O O O O O O O O O O Ti O O Ti Nb O O Ti Ti Nb O O Ti", "tags": "0010101110110011100001100000111101010111100011001100110001111111000011002121222112111212221121211121112122122111121222122221211111122211222212121111111111111111111111111", "positions_angstrom": [[1.993, 1.491, 8.832], [4.124, 2.274, 7.435], [1.416, 9.366, 12.339], [9.264, 4.665, 5.91], [8.55, 9.501, 10.299], [5.684, 2.677, 5.403], [4.485, 10.231, 9.482], [4.062, 2.455, 10.948], [7.798, 1.198, 9.962], [8.797, 4.752, 7.465], [8.201, 7.009, 10.046], [1.218, 5.959, 9.946], [2.145, 7.383, 7.895], [10.11, 0.345, 8.587], [7.044, 5.902, 10.318], [9.394, 8.167, 12.245], [3.373, 3.393, 9.791], [0.971, 0.713, 7.824], [4.201, 2.12, 5.829], [4.209, 0.537, 5.467], [8.827, 8.846, 5.92], [5.092, 3.531, 11.603], [8.611, 0.076, 9.12], [0.707, 1.694, 6.541], [6.186, 9.282, 5.899], [2.077, 8.446, 6.662], [9.853, 7.606, 6.23], [4.667, 9.713, 6.288], [2.507, 0.092, 16.604], [6.154, 8.059, 12.685], [7.683, 5.076, 11.584], [6.795, 4.898, 9.038], [0.854, 7.152, 8.859], [8.507, 3.717, 11.4], [7.365, 2.613, 7.534], [5.55, 6.31, 10.738], [4.688, 10.034, 7.876], [2.998, 9.78, 10.012], [0.946, 6.821, 12.695], [2.945, 7.537, 11.222], [4.08, 9.651, 12.36], [10.065, 7.369, 7.856], [2.804, 2.816, 5.256], [7.881, 3.848, 8.452], [4.733, 1.245, 10.065], [7.831, 0.996, 11.573], [1.689, 9.894, 7.267], [1.978, 3.761, 7.533], [9.838, 3.566, 12.33], [0.242, 8.182, 10.002], [3.549, 8.567, 5.987], [7.71, 10.076, 7.923], [2.787, 9.13, 11.504], [1.873, 6.324, 11.444], [2.926, 2.761, 8.402], [8.186, 3.61, 5.237], [1.425, 3.113, 6.148], [5.595, 9.315, 10.272], [9.238, 8.107, 10.653], [10.45, 8.852, 14.524], [5.624, 9.337, 11.908], [7.585, 2.534, 12.118], [2.996, 0.267, 15.046], [0.313, 8.328, 13.048], [9.304, 6.249, 5.494], [7.235, 2.443, 5.912], [7.643, 9.903, 6.313], [7.726, 0.898, 5.621], [8.782, 3.507, 9.797], [2.82, 5.105, 11.904], [0.268, 4.088, 5.577], [0.856, 7.983, 5.678], [8.434, 4.726, 23.71], [7.043, 8.184, 19.874], [1.89, 2.973, 23.334], [7.623, 9.225, 17.599], [8.432, 1.227, 23.706], [0.419, 9.974, 21.949], [9.805, 8.223, 22.236], [5.147, 9.898, 18.485], [3.536, 0.937, 17.52], [0.417, 2.975, 21.947], [5.793, 8.037, 18.064], [2.403, 9.246, 17.601], [9.565, 4.661, 20.13], [3.142, 9.981, 21.751], [4.288, 8.169, 20.071], [1.891, 9.974, 23.336], [1.891, 6.473, 23.33], [7.142, 6.474, 23.338], [4.292, 1.265, 20.097], [2.928, 2.904, 19.637], [4.557, 8.226, 22.233], [3.266, 9.968, 19.479], [3.185, 8.226, 23.702], [8.092, 9.876, 19.485], [8.167, 6.454, 19.63], [7.016, 1.131, 19.559], [7.138, 2.973, 23.335], [5.12, 2.161, 14.125], [8.157, 2.946, 19.665], [0.418, 4.769, 18.614], [0.742, 1.225, 23.762], [5.453, 4.424, 16.26], [3.185, 4.723, 23.701], [9.805, 1.224, 22.235], [9.008, 9.516, 15.866], [5.994, 8.228, 23.763], [5.667, 2.973, 21.945], [5.104, 5.457, 13.68], [9.531, 1.204, 19.967], [1.033, 0.75, 16.606], [5.453, 1.398, 18.166], [3.143, 6.476, 21.747], [7.88, 8.087, 15.105], [5.669, 6.476, 21.948], [4.552, 1.223, 22.235], [0.744, 4.727, 23.76], [1.812, 4.728, 20.018], [8.393, 9.974, 21.752], [7.14, 9.974, 23.335], [9.803, 4.724, 22.235], [8.435, 8.224, 23.708], [5.63, 4.785, 18.347], [0.744, 8.221, 23.761], [3.096, 6.459, 19.672], [0.306, 1.51, 18.263], [9.626, 8.344, 19.961], [9.016, 0.853, 17.221], [8.337, 0.703, 14.667], [6.453, 1.361, 16.306], [8.391, 6.474, 21.752], [0.419, 6.474, 21.941], [5.993, 4.724, 23.76], [6.998, 6.339, 18.004], [1.779, 1.037, 19.588], [4.556, 4.724, 22.231], [5.991, 1.224, 23.761], [3.138, 2.97, 21.748], [3.184, 1.226, 23.711], [4.329, 4.777, 20.121], [8.389, 2.978, 21.751], [1.803, 8.315, 19.894], [5.671, 9.975, 21.942], [8.158, 2.286, 16.572], [1.511, 3.137, 18.102], [1.66, 6.402, 18.085], [8.967, 3.097, 15.128], [5.322, 7.722, 16.118], [0.923, 1.797, 13.927], [10.265, 9.127, 17.385], [3.009, 3.382, 14.788], [5.718, 9.783, 14.652], [9.478, 3.194, 18.022], [7.046, 4.678, 19.898], [3.128, 1.866, 12.132], [6.381, 0.841, 14.49], [6.604, 0.172, 12.299], [4.4, 3.131, 18.296], [2.911, 1.776, 13.978], [9.706, 2.106, 13.598], [9.301, 0.751, 12.232], [6.993, 3.068, 17.931], [4.766, 3.958, 14.765], [4.638, 5.257, 11.932], [0.556, 7.969, 18.528], [9.727, 6.458, 18.283], [4.437, 6.424, 18.188], [6.198, 7.948, 14.612]]}, "structure_after_r2SCAN": {"cell_angstrom": [10.5, 10.5, 29.0], "elements": "O O O Si O O Si Si O O O O O O Si O O Si Si O O O Si O O Si Si Si Si O O O Si Si O O O O O O O O O Si O Si O O O O O O Si Si Si O Si O Si O Si O O Si O Si Si O O O O O O O Hf O O O Hf O O O Hf O O O O Hf Hf Hf O Hf Hf Hf O Hf Hf O Hf O Hf Hf O O O Hf Hf O O O O O Hf O O O Hf O O O Hf Hf O Hf O Hf Hf O O O O O O O O O Hf O O O O O O O Ti O O O O O O O O O O O Ti O O Ti Nb O O Ti Ti Nb O O Ti", "tags": "0010101110110011100001100000111101010111100011001100110001111111000011002121222112111212221121211121112122122111121222122221211111122211222212121111111111111111111111111", "positions_angstrom": [[1.993, 1.491, 8.832], [4.124, 2.274, 7.435], [1.68, 9.251, 12.357], [9.264, 4.665, 5.91], [8.604, 9.464, 10.304], [5.684, 2.677, 5.403], [4.629, 10.202, 9.478], [4.242, 2.405, 10.872], [7.852, 1.18, 9.934], [8.797, 4.752, 7.465], [8.371, 6.97, 10.172], [1.222, 5.924, 9.904], [2.145, 7.383, 7.895], [10.11, 0.345, 8.587], [7.189, 5.88, 10.405], [9.633, 8.246, 12.307], [3.445, 3.341, 9.784], [0.971, 0.713, 7.824], [4.201, 2.12, 5.829], [4.209, 0.537, 5.467], [8.827, 8.846, 5.92], [5.298, 3.482, 11.466], [8.632, 0.034, 9.113], [0.707, 1.694, 6.541], [6.186, 9.282, 5.899], [2.077, 8.446, 6.662], [9.853, 7.606, 6.23], [4.667, 9.713, 6.288], [3.002, -0.18, 16.404], [6.568, 8.002, 12.572], [7.836, 4.998, 11.626], [6.87, 4.933, 9.09], [0.854, 7.152, 8.859], [8.674, 3.659, 11.369], [7.365, 2.613, 7.534], [5.696, 6.303, 10.819], [4.688, 10.034, 7.876], [3.169, 9.755, 10.057], [1.09, 6.706, 12.633], [3.066, 7.414, 11.111], [4.348, 9.405, 12.339], [10.065, 7.369, 7.856], [2.804, 2.816, 5.256], [7.881, 3.848, 8.452], [4.913, 1.224, 9.976], [8.027, 0.949, 11.523], [1.689, 9.894, 7.267], [1.978, 3.761, 7.533], [10.085, 3.495, 12.16], [0.335, 8.211, 9.999], [3.549, 8.567, 5.987], [7.71, 10.076, 7.923], [3.015, 8.993, 11.489], [1.982, 6.215, 11.36], [2.926, 2.761, 8.402], [8.186, 3.61, 5.237], [1.425, 3.113, 6.148], [5.776, 9.282, 10.205], [9.371, 8.127, 10.731], [10.929, 8.641, 14.606], [5.89, 9.228, 11.837], [7.806, 2.463, 12.144], [3.429, 0.008, 14.832], [0.588, 8.223, 13.063], [9.304, 6.249, 5.494], [7.235, 2.443, 5.912], [7.643, 9.903, 6.313], [7.726, 0.898, 5.621], [8.83, 3.468, 9.751], [2.911, 4.989, 11.825], [0.268, 4.088, 5.577], [0.856, 7.983, 5.678], [9.114, 4.424, 23.494], [7.75, 7.939, 19.631], [2.57, 2.671, 23.118], [8.105, 9.059, 17.376], [9.111, 0.925, 23.49], [1.098, 9.672, 21.733], [10.484, 7.922, 22.02], [5.656, 9.606, 18.254], [4.074, 0.621, 17.302], [1.096, 2.674, 21.731], [6.376, 7.753, 17.96], [2.821, 8.965, 17.393], [10.234, 4.405, 19.896], [3.821, 9.679, 21.535], [4.94, 7.864, 19.834], [2.57, 9.672, 23.121], [2.57, 6.171, 23.114], [7.821, 6.172, 23.122], [4.902, 0.964, 19.88], [3.526, 2.615, 19.427], [5.236, 7.924, 22.017], [3.852, 9.697, 19.29], [3.864, 7.924, 23.487], [8.874, 9.608, 19.223], [8.828, 6.18, 19.428], [7.673, 0.807, 19.32], [7.817, 2.672, 23.119], [5.452, 2.004, 14.007], [8.784, 2.674, 19.471], [1.048, 4.531, 18.365], [1.421, 0.923, 23.547], [6.043, 4.175, 16.082], [3.864, 4.422, 23.485], [10.484, 0.922, 22.019], [9.494, 9.456, 15.846], [6.673, 7.926, 23.547], [6.346, 2.671, 21.729], [5.22, 5.253, 13.608], [10.175, 0.939, 19.765], [1.525, 0.479, 16.371], [6.043, 1.085, 18.01], [3.823, 6.174, 21.531], [8.374, 8.102, 14.918], [6.349, 6.174, 21.732], [5.232, 0.922, 22.019], [1.423, 4.425, 23.544], [2.451, 4.45, 19.771], [9.072, 9.673, 21.536], [7.819, 9.672, 23.119], [10.482, 4.423, 22.02], [9.114, 7.922, 23.492], [6.249, 4.496, 18.186], [1.423, 7.92, 23.545], [3.716, 6.154, 19.458], [0.875, 1.242, 18.06], [10.308, 7.952, 19.857], [9.502, 0.747, 17.028], [8.788, 0.607, 14.543], [6.939, 1.253, 16.13], [9.071, 6.172, 21.536], [1.099, 6.172, 21.725], [6.672, 4.422, 23.544], [7.603, 6.061, 17.84], [2.382, 0.749, 19.369], [5.235, 4.422, 22.015], [6.67, 0.922, 23.545], [3.817, 2.668, 21.532], [3.863, 0.924, 23.495], [4.972, 4.48, 19.91], [9.068, 2.676, 21.535], [2.423, 8.007, 19.73], [6.35, 9.673, 21.726], [8.657, 2.174, 16.363], [2.097, 2.848, 17.904], [2.273, 6.184, 17.894], [9.367, 3.052, 14.909], [5.885, 7.515, 15.995], [1.261, 1.65, 13.794], [10.617, 9.212, 17.688], [3.364, 3.142, 14.85], [6.074, 9.706, 14.605], [10.068, 2.984, 17.798], [7.698, 4.4, 19.73], [3.401, 1.764, 12.088], [6.774, 0.738, 14.357], [6.825, 0.099, 12.244], [4.992, 2.821, 18.091], [3.23, 1.6, 13.926], [10.056, 2.015, 13.428], [9.544, 0.712, 12.052], [7.564, 2.82, 17.793], [5.11, 3.754, 14.708], [4.737, 5.159, 11.884], [1.183, 7.776, 18.366], [10.355, 6.27, 18.02], [5.034, 6.115, 17.974], [6.692, 7.926, 14.508]]}, "run_times": ["melt and quench of 2 cells with the learned potential PET-MAD, 64 runs (169 atoms): 2,472 to 5,498 s each on 4 vCPUs (AMD EPYC, Intel Xeon).", "r²SCAN relaxation, 127 runs (169 atoms): 113 to 826 s each on 16 vCPUs (AMD EPYC, Intel Xeon).", "HSE06 single point, 4 runs (169 atoms): 507 to 950 s each on 16 vCPUs (AMD EPYC, Intel Xeon)."]}